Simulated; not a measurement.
{"series": "Capture at the levels of Si_Hf–Ti_Hf in monoclinic HfO₂", "what_changes": "the charge", "about": "These values are gathered from the members' own records, and the series may have further members that aren't given here. A pair of members is compared in the methods that have both. The methods disagree on it if two put it in opposite orders, each by more than any stated margin, and it's otherwise too close to tell if one is within that margin. Signs are counted likewise. A percentage is null where the mean size is within the margin. Agreement between methods doesn't show that they're right.", "quantities": [{"quantity": "the level above the valence band, in eV", "methods_and_checks": ["DFT, in supercells of 120 to 224 sites, with the screened hybrid HSE06, r²SCAN with 1/ε∞ of exact exchange (DD-r²SCAN), the middle-range hybrid HISS and plain r²SCAN. Each has its own band edges and its own curves, along the line between the two charges' minima. A small v is a vacancy. HSE06's levels passed their lab check, missing 55 measured ones, mostly in Si, Ge and GaN, by 0.13 eV on average (10% of the gap), while HISS's and r²SCAN's failed it. HSE06's differences within a host missed by 0.14 eV, nearly their own mean size, its only three in oxides were about 0.4 eV too shallow, and no gate oxide or silicon nitride was checked."], "members": [{"member": "(+2/+1)", "note": "Its own record has further notes. It's outside the gap in r²SCAN. The search for starts, in HSE06 or r²SCAN, met a state well under its own lowest Si_Hf–Ti_Hf(+2), at this charge or another, in which the host had rearranged further or another defect had formed. That state wasn't taken as a start. The search for starts, in HSE06 or r²SCAN, met a state well under its own lowest Si_Hf–Ti_Hf(+1), at this charge or another, in which the host had rearranged further or another defect had formed. That state wasn't taken as a start.", "HSE06": 0.32, "DD-r²SCAN": 0.83, "HISS": 0.9, "r²SCAN": -0.28}, {"member": "(+1/0)", "note": "Its own record has further notes. The search for starts, in HSE06 or r²SCAN, met a state well under its own lowest Si_Hf–Ti_Hf(+1), at this charge or another, in which the host had rearranged further or another defect had formed. That state wasn't taken as a start.", "HSE06": 0.82, "DD-r²SCAN": 1.25}, {"member": "(0/-1)", "note": "Its own record has further notes.", "HSE06": 3.63, "DD-r²SCAN": 3.93, "HISS": 3.78, "r²SCAN": 3.2}, {"member": "(-2/-3)", "note": "Its own record has further notes.", "HSE06": 5.27, "DD-r²SCAN": 5.96, "HISS": 6.11, "r²SCAN": 4.54}]}, {"quantity": "the mean of the two charges' relaxation energies, in eV", "methods_and_checks": ["DFT, in supercells of 120 to 224 sites, with the screened hybrid HSE06, r²SCAN with 1/ε∞ of exact exchange (DD-r²SCAN), the middle-range hybrid HISS and plain r²SCAN. Each has its own band edges and its own curves, along the line between the two charges' minima. A small v is a vacancy. These missed their lab check: 20 in HSE06, mostly in GaN, were too large by 0.17 eV on average (53% of their mean), as an offset and not a factor, though changes within a host were good to 28%."], "members": [{"member": "(+2/+1)", "note": "Its own record has further notes. HSE06's, DD-r²SCAN's, HISS's and r²SCAN's rest on an extended curve.", "HSE06": 1.47, "DD-r²SCAN": 1.61, "HISS": 1.76, "r²SCAN": 0.81}, {"member": "(+1/0)", "note": "Its own record has further notes. HSE06's, DD-r²SCAN's, HISS's and r²SCAN's rest on an extended curve.", "HSE06": 1.47, "DD-r²SCAN": 1.51, "HISS": 1.61, "r²SCAN": 1.19}, {"member": "(0/-1)", "note": "Its own record has further notes.", "HSE06": 1.04, "DD-r²SCAN": 1.09, "HISS": 1.15, "r²SCAN": 0.91}, {"member": "(-2/-3)", "note": "Its own record has further notes. r²SCAN's rests on an extended curve.", "HSE06": 1.06, "DD-r²SCAN": 0.96, "HISS": 1.06, "r²SCAN": 0.82}], "agreement": {"margin": 0.03, "all methods": {"on_each_member's_sign": {"agree": 4, "disagree": 0}}, "DD-r²SCAN against HSE06": {"on_each_member's_sign": {"agree": 4, "disagree": 0}, "on_each_pair's_order": {"agree": 4, "disagree": 0}, "mean_difference": 0.0325, "mean_absolute_difference_as_percent_of_the_mean_size": 6.5, "mean_absolute_difference_in_changes_between_members_as_percent_of_their_mean_size": 42.9}, "HISS against HSE06": {"on_each_member's_sign": {"agree": 4, "disagree": 0}, "on_each_pair's_order": {"agree": 4, "disagree": 0}, "mean_difference": 0.135, "mean_absolute_difference_as_percent_of_the_mean_size": 10.7, "mean_absolute_difference_in_changes_between_members_as_percent_of_their_mean_size": 52.9}, "r²SCAN against HSE06": {"on_each_member's_sign": {"agree": 4, "disagree": 0}, "mean_difference": -0.328, "mean_absolute_difference_as_percent_of_the_mean_size": 26.0, "mean_absolute_difference_in_changes_between_members_as_percent_of_their_mean_size": 95.9}}}, {"quantity": "the classical barrier to capturing an electron, in eV, where the level is in the gap and the curves give one under 2.5", "methods_and_checks": ["DFT, in supercells of 120 to 224 sites, with the screened hybrid HSE06, r²SCAN with 1/ε∞ of exact exchange (DD-r²SCAN), the middle-range hybrid HISS and plain r²SCAN. Each has its own band edges and its own curves, along the line between the two charges' minima. A small v is a vacancy. These missed their lab check: half of 16 in HSE06 were 0.12 to 2.3 eV where the measured activation energy is under 0.09, so a high one doesn't show that the real capture is slow."], "members": [{"member": "(+2/+1)", "note": "Its own record has further notes. HSE06's is over 2.5."}, {"member": "(+1/0)", "note": "Its own record has further notes. HSE06's and r²SCAN's rest on an extended curve."}, {"member": "(0/-1)", "note": "Its own record has further notes. r²SCAN's rests on an extended curve.", "r²SCAN": 0.06}, {"member": "(-2/-3)", "note": "Its own record has further notes. DD-r²SCAN's rests on an extended curve.", "HSE06": 0.09, "DD-r²SCAN": 0.06}]}, {"quantity": "the classical barrier to capturing a hole, in eV, where the level is in the gap and the curves give one under 2.5", "methods_and_checks": ["DFT, in supercells of 120 to 224 sites, with the screened hybrid HSE06, r²SCAN with 1/ε∞ of exact exchange (DD-r²SCAN), the middle-range hybrid HISS and plain r²SCAN. Each has its own band edges and its own curves, along the line between the two charges' minima. A small v is a vacancy. These missed their lab check: half of 16 in HSE06 were 0.12 to 2.3 eV where the measured activation energy is under 0.09, so a high one doesn't show that the real capture is slow."], "members": [{"member": "(+2/+1)", "note": "Its own record has further notes. HSE06's and DD-r²SCAN's rest on an extended curve."}, {"member": "(+1/0)", "note": "Its own record has further notes. HSE06's, DD-r²SCAN's, HISS's and r²SCAN's rest on an extended curve.", "HSE06": 0.04, "DD-r²SCAN": 0.0, "HISS": 0.01}, {"member": "(0/-1)", "note": "Its own record has further notes."}, {"member": "(-2/-3)", "note": "Its own record has further notes. HSE06's is over 2.5."}]}]}